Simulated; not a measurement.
{"material": "amorphous In₃₃Ga₂₆Sn₂₂Zn₁₉ oxide", "nominal_atomic_percent": {"Ga": 10.34, "In": 13.12, "O": 60.24, "Sn": 8.75, "Zn": 7.55}, "how_its_cells_were_made": "The learned potential PET-MAD-S 1.6 cooled 6 melts of about 102 atoms (starting temperature 3500 to 4100 K) at 78 to 270 K/ps, with its pressure corrected to DFT's, to 45% of their starting temperature, and then to 300 K in a few ps. VASP, in r²SCAN+rVV10 without spin, then relaxed each glass's atoms and volume at 0 K. Springs kept the hot anions from pairing. So fast a quench leaves more disorder than a real glass has, and the composition may really crystallise or unmix.", "cell": "Number 6 of 6. One cell's values scatter about the glass's.", "atoms_in_the_cell": {"Ga": 10, "In": 14, "O": 61, "Sn": 9, "Zn": 7}, "structure": {"method": "A learned potential's quench, last relaxed in r²SCAN+rVV10 by our DFT code.", "cubic_cell_side_angstrom": 10.945, "positions_angstrom": {"Ga": [[2.21, 7.01, 2.94], [9.24, 4.59, 9.6], [9.08, 0.48, 3.06], [6.57, 5.02, 8.78], [5.75, 5.74, 3.73], [9.54, 8.34, 9.11], [9.7, 5.14, 6.84], [9.81, 8.07, 2.99], [6.96, 9.4, 9.08], [8.57, 4.52, 4.52]], "In": [[2.56, 1.15, 0.12], [10.7, 10.43, 0.66], [7.31, 7.52, 6.2], [6.09, 10.36, 2.13], [4.15, 7.12, 8.4], [4.22, 8.55, 5.26], [5.28, 2.86, 10.89], [7.78, 4.68, 1.43], [3.47, 3.25, 8.53], [0.31, 2.48, 4.93], [6.25, 0.16, 5.14], [9.21, 10.34, 6.55], [2.85, 1.19, 5.95], [2.85, 3.59, 2.98]], "O": [[4.26, 1.36, 9.82], [0.03, 6.46, 6.96], [6.12, 6.61, 7.93], [4.35, 4.48, 9.95], [1.74, 2.5, 9.55], [4.32, 1.79, 7.25], [2.32, 8.6, 4.21], [10.63, 9.25, 7.8], [2.46, 4.98, 7.78], [3.57, 2.66, 1.27], [8.73, 6.17, 5.41], [9.31, 1.09, 7.68], [10.39, 8.58, 4.69], [7.01, 1.88, 6.13], [4.3, 4.68, 4.2], [6.28, 5.93, 2.02], [4.8, 9.93, 3.76], [5.07, 9.13, 9.18], [0.91, 1.66, 6.79], [2.37, 3.27, 5.2], [1.73, 5.99, 4.54], [4.7, 4.34, 6.85], [6.64, 0.22, 8.7], [6.95, 2.73, 1.09], [6.76, 4.35, 4.56], [0.46, 7.32, 2.3], [2.02, 0.3, 4.29], [6.43, 3.19, 9.02], [10.77, 4.22, 8.36], [5.11, 9.97, 6.53], [2.8, 5.5, 2.08], [9.01, 3.95, 2.89], [6.02, 8.76, 0.92], [9.8, 3.75, 5.63], [3.53, 7.03, 6.41], [0.33, 0.28, 9.73], [8.12, 8.65, 7.79], [1.38, 5.83, 10.61], [7.51, 5.51, 10.42], [5.85, 7.28, 4.72], [9.31, 2.67, 9.74], [9.92, 4.69, 0.49], [4.23, 10.76, 1.28], [8.95, 7.04, 1.68], [2.69, 10.54, 7.57], [9.98, 6.54, 9.49], [1.5, 0.05, 1.65], [2.05, 7.74, 8.59], [4.19, 7.02, 10.45], [9.56, 9.77, 2.32], [9.69, 1.3, 1.47], [8.19, 8.86, 10.33], [4.65, 1.63, 4.57], [8.28, 4.84, 7.96], [7.27, 0.59, 3.22], [0.89, 2.89, 2.96], [2.71, 10.0, 10.26], [3.08, 8.36, 1.83], [10.05, 0.64, 4.62], [7.74, 9.58, 5.33], [10.93, 8.61, 10.56]], "Sn": [[0.99, 5.98, 8.65], [2.95, 10.15, 2.82], [10.7, 6.66, 0.53], [4.61, 0.04, 8.29], [10.93, 2.03, 8.58], [5.53, 3.09, 5.58], [1.38, 9.63, 8.83], [4.12, 8.86, 0.18], [3.06, 5.14, 5.82]], "Zn": [[10.51, 3.33, 1.76], [0.5, 10.14, 4.45], [3.28, 5.49, 0.26], [7.57, 1.93, 8.06], [0.68, 7.32, 5.42], [7.28, 7.35, 0.56], [8.39, 1.94, 0.22]]}}, "density": {"method": "The volume that VASP's r²SCAN+rVV10 gave after the learned potential's quench.", "known_error": "It was 4% from the measured density (root mean square) in 45 oxide glasses and dense films.", "g_per_cm3": 6.09}, "thermal_conductivity": {"method": "Calculated by the harmonic theory of Allen and Feldman, in r²SCAN+rVV10 without spin, by our plane-wave PAW DFT code. That relaxed the cell's atoms again at its volume, to 0.003 eV/Å, and found its force constants by perturbation theory, at 500 eV and Γ. They were interpolated to 4×4×4 wavevectors, with the long-ranged forces of the Born charges. A mode's diffusivity sums its couplings to the others by the heat flux, and we gave that sum's delta function a Gaussian's standard deviation of 1 meV, which is four spacings of the lower half of the modes. The modes have Bose–Einstein statistics, and the structure is frozen at every temperature. Anharmonicity, the long free paths of sound waves, any electrons' heat and a film's interfaces are left out.", "known_error": "It usually reads low, and it failed its check on films. For about 55 bulk oxide glasses at room temperature, it gave a median 0.8 of the measured value, and 0.65 to 1.1 for eight in ten. About a quarter of those were measured as diffusivities, which we multiplied by our own heat capacities. For 19 oxide and nitride films the median was 0.8 too, but that range was 0.5 to 1.6, and it predicted the changes between one laboratory's films no better than assuming none. In–Zn and In–Ga–Zn oxides read 0.45 to 0.75, and no oxide of Hf or Zr could be checked. Other temperatures are nearly unchecked, and the cold values can be much lower still, as Si₃N₄'s was at 100 K.", "at_300_k_w_per_m_k": 0.729, "along_x_y_and_z_at_300_k_w_per_m_k": [0.734, 0.688, 0.766], "by_temperature_w_per_m_k": {"100 K": 0.421, "150 K": 0.545, "200 K": 0.629, "250 K": 0.688, "300 K": 0.729, "400 K": 0.779, "500 K": 0.807, "600 K": 0.823}}, "dielectric_response": {"method": "Perturbation theory in r²SCAN+rVV10 by our DFT code, on a shifted 2×2×2 mesh, with the ions' part from the harmonic modes at Γ. One soft mode can dominate that part in a cell.", "known_error": "These weren't themselves checked against measurements. In 356 oxide cells both constants were a median 2% above those of a method in VASP, whose static constant erred by about 25% against measured oxides. That one was 1.6 to 1.8 times too high for five of nine films with much La or Zr, and only 0.4 to 0.6 of the four highest measured constants, those of Nb₂O₅, SrTa₂O₆, LaLuO₃ and a bismuth borate.", "electronic_dielectric_constant": 4.13, "static_dielectric_constant": 14.2, "mean_born_charges_e": {"Ga": 2.92, "In": 3.2, "O": -2.05, "Sn": 3.98, "Zn": 2.14}}, "notes_on_the_results": {"remarks": ["1 of the 6 melts showed Bragg peaks at first, and ended amorphous only when cooled again, faster."]}, "run_times": ["r²SCAN+rVV10 relaxation, perturbation theory with a field and Allen–Feldman sums in our DFT code (101 atoms): 832 s on 16 vCPUs (AMD EPYC)."]}